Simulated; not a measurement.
{"formula": "Zr2TaFe8Al", "space_group": "R3m", "property": "electric field gradients and quadrupole couplings", "method": {"name": "r²SCAN", "program": "dft", "known_error": "In our tests on 74 crystals, none a known magnet or with a U, 83 quadrupole couplings lay typically 10% from the measured ones, but small ones can be far off, and in four salts with nearly degenerate d orbitals Fe's Mössbauer splittings were mostly 1.6 to 3 times too large."}, "notes": ["The gradients are for atoms at rest. Vzz is the tensor's principal value of largest size. A coupling is the size of eQVzz/h, for the isotope's tabulated quadrupole moment Q (Stone, IAEA, INDC(NDS)-0833, 2021). A site's number counts its element's sites in the structure's order.", "Spin–orbit coupling is left out, which can move the gradients at and beside Ta. In our tests it moved some heavy elements' by next to nothing, and Bi's in Bi₂Se₃ by over half.", "The gradients are those of the magnetic state, whose order, uneven filling of the orbitals or slight distortion can give a site a gradient or an asymmetry that the structure's symmetry forbids. Where it makes a site's atoms differ, the largest is given. An NQR line leaves out the hyperfine field of that order, which would split it.", "The remaining notes are on the crystal's structure and ground state.", "r²SCAN puts the magnetic metals Cr, Fe and Co too low in energy beside many of their compounds, so one that has been made can seem unstable, most of all where that element is among its competing phases.", "The magnetic orders were compared without spin–orbit coupling, which is strong on Ta, and can change which is lowest.", "r²SCAN can give a metal moments that are too large, or that the real one lacks, and can choose the wrong order."], "caution": "Some of these results are doubtful; see the notes after them.", "structure": {"cell": {"a": 4.908, "c": 24.036}, "sites": [["Zr", "3a", 0, 0, 0], ["Zr", "3a", 0, 0, 0.4957], ["Ta", "3a", 0, 0, 0.6222], ["Fe", "3a", 0, 0, 0.3097], ["Fe", "3a", 0, 0, 0.8096], ["Fe", "9b", 0.1669, 0.8331, 0.8935], ["Fe", "9b", 0.168, 0.832, 0.3931], ["Al", "3a", 0, 0, 0.124]], "relaxed_in": "r²SCAN", "starting_structure": "a calculated one, made by putting other elements into a structure from the Materials Project or the Crystallography Open Database and relaxing it with the learned potential PET-OMat"}, "values": {"sites": {"Zr1": {"Vzz_1e21_V_per_m2": 2.03, "asymmetry": 0.0, "isotope": "91Zr", "quadrupole_coupling_size_MHz": 8.62, "highest_NQR_line_MHz": 2.59}, "Zr2": {"Vzz_1e21_V_per_m2": -1.74, "asymmetry": 0.0, "isotope": "91Zr", "quadrupole_coupling_size_MHz": 7.41, "highest_NQR_line_MHz": 2.22}, "Ta": {"Vzz_1e21_V_per_m2": -2.42, "asymmetry": 0.0, "isotope": "181Ta", "quadrupole_coupling_size_MHz": 185, "highest_NQR_line_MHz": 39.7}, "Fe1": {"Vzz_1e21_V_per_m2": -5.94, "asymmetry": 0.0}, "Fe2": {"Vzz_1e21_V_per_m2": -6.17, "asymmetry": 0.0}, "Fe3": {"Vzz_1e21_V_per_m2": -5.62, "asymmetry": 0.24}, "Fe4": {"Vzz_1e21_V_per_m2": -6.47, "asymmetry": 0.26}, "Al": {"Vzz_1e21_V_per_m2": 0.03}}}, "ground_state": {"method": "r²SCAN", "program": "dft", "energy_above_hull_meV_per_atom": 32, "magnetic_order": "ferrimagnetic"}, "notes_on_the_results": {"notes": ["At Al, a coarser mesh of k-points changes the gradient by 25%.", "By Löwdin's projections, Al's p orbital along the axis of Vzz holds 0.90 electrons, and the two across it 0.91 each on average. These counts move charge from anions to cations, so they compare only between sites with like neighbours, and to about 0.03 electron. In our tests an imbalance of under 0.2 electron followed the gradient poorly.", "At Zr1, Zr2, Ta, Fe1, Fe2, Fe3 and Fe4, a coarser mesh of k-points may change the gradient by up to a quarter, or by 0.04 × 10²¹ V/m² where it is small.", "At Al the asymmetry comes out as 0.00, with Vzz along c (towards a neighbouring Zr), and 27Al's coupling and highest NQR line as 0.092 and 0.027 MHz. Only Vzz is given as a value, and it shows only that the gradient is near zero, since in a metal so small a one may be mostly the k-mesh's noise."]}, "run_times": {"this_property": ["r²SCAN single point with electric field gradients, 2 runs (12 atoms, spin-polarised): 27 s (500 k-points) and 74 s (1,323 k-points) on 16 vCPUs (AMD EPYC).", "r²SCAN single point (12 atoms, 512 k-points, spin-polarised): 60 s on 16 vCPUs (AMD EPYC).", "Together these used 43 vCPU-minutes."]}}